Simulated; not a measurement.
{"title": "OH* + H* → H₂O(g), at two neighbouring top atoms (Ga–OH and Ga–H) on otherwise H-covered GaN(0001)", "sort": "recombinative desorption", "process": "epitaxy on GaN from the vapour, or its doping, pretreatment or contamination", "equation": "OH* + H* → H₂O(g)", "surface": "H-covered GaN(0001): the face that ends in Ga. Three top atoms in four bear H, except at the reacting site. The site is two neighbouring top atoms (Ga and Ga), of which the first bears OH and the second H. In the equation, * marks a group on the surface.", "series": [{"series": "recombinative desorption, as the reaction changes (crystal: GaN; face: (0001); cover of the other sites: H; site: two neighbouring top atoms)", "what_changes": "the reaction", "here": "OH* + H* → H₂O(g), at two neighbouring top atoms (Ga–OH and Ga–H), with one top atom in four uncovered"}, {"series": "recombinative desorption, as the crystal changes (reaction: OH* + H* → H₂O(g); face: (0001); cover of the other sites: H; site: two neighbouring top atoms)", "what_changes": "the crystal", "here": "GaN, at two neighbouring top atoms (Ga–OH and Ga–H), with one top atom in four uncovered"}, {"series": "recombinative desorption, as the face changes (reaction: OH* + H* → H₂O(g); crystal: GaN; cover of the other sites: H)", "what_changes": "the face", "here": "(0001), at two neighbouring top atoms (Ga–OH and Ga–H), with one top atom in four uncovered"}], "method": {"slab": "The slab has 8 atomic layers, and was built at the bulk's r²SCAN+rVV10 lattice constants. Its lowest two layers are held, as is the underside's ending of H on three dangling bonds in four and BF₃ on the fourth. The top's reconstruction and cover were chosen, and weren't tested against others. For this record DFT relaxed all but the 45 held atoms of the slab's 127 (Ga₄₈B₃N₄₈H₁₈OF₉), in a periodic cell of 11.01 by 11.01 Å at 120° (1.05 nm²) that is 25 Å high.", "dft": "Plane-wave PAW DFT in our DFT code, with a cutoff of 570 eV (around which the plane waves fade out), a 2×2 mesh of k-points shifted from Γ by 0.5 and 0.5 of a step, Gaussian smearing of 0.02 eV and a dipole correction. Each gas is one molecule in a box, at the same cutoff. Structures were converged on r²SCAN+rVV10's own forces, to 0.03 eV/Å unless a doubt says otherwise, by our optimiser, in which a learned potential only chooses the next point. Each energy is then a single point with a search for lower electronic states, magnetic ones included. The values in HSE06-D3(BJ), rev-vdW-DF2, RPBE and ωB97M-V are such single points on r²SCAN+rVV10's structures, and not those methods' own minima or saddles. RPBE has no dispersion term, so can put a state that dispersion binds, as it does a large adsorbed molecule, far too high.", "search": "Paths were searched with the potential PET-MAD (PET-MAD-S 1.6, learned from r²SCAN without spin), with D3(BJ) added. From 1 choice of reacting atoms it relaxed 96 poses with the bonds half made, tried to climb from 2 of them to saddles, and drove the bonds from 10 other starts, and found 12 paths, repeats included. One of the lowest paths was then tried in DFT. Each saddle has a negative curvature in DFT, and was followed down on both sides. A lower path, or another reaction altogether, may exist.", "zero_point_terms": "They are harmonic, from the vibrations of 10 atoms at and around the reacting bonds, with all the others held. Each is for r²SCAN+rVV10's own states, and needn't suit a method whose value is between others."}, "known_errors": ["This sort of step missed our check against measurements. Against 6 measured barriers to the desorption of H₂ from Si, Ge and diamond, and of HCl and HBr from Ge, with zero-point terms added and the lowest of our mechanisms for each, r²SCAN+rVV10 was off by 0.33 eV on average (15% of their mean size), and too high in 4. On the same structures the error was 0.34 eV (15%) in HSE06-D3(BJ), 0.43 eV (19%) in rev-vdW-DF2, 0.49 eV (21%) in RPBE. Of 8 differences over 0.3 eV between those cases, r²SCAN+rVV10 had the right sign in 8, and was off by 0.63 eV (39%) on average. Most of the references rest on desorption peaks with an assumed prefactor, and are uncertain by about 15%. The largest misses, on diamond, are each for one mechanism. ", "In 94 random steps of this kind, a second search with two to four times the tries found a path more than 0.1 eV lower, or one with no barrier, in 6, where barriers averaged 1.0 eV. Six slower ones hadn't ended, and neither search can find a mechanism that wasn't among its routes.", "On our structures, mostly of non-metals, VASP's single points repeated 133 of r²SCAN+rVV10's barriers to 0.008 eV on average (1% of their mean size), and 159 reaction energies to 0.012 eV (1%). A finer k-mesh moved such values by under 0.01 eV on average (under 1%), and by 0.17 eV at most.", "Energies are electronic ones, extrapolated to no smearing, with no zero-point, thermal or entropy terms and no spin–orbit coupling. They hold for this slab and coverage, and the slab's size wasn't varied for this case."], "reacting_bonds": {"site_and_mechanism": "the two groups join and leave", "bonds_to_form": ["O126–H125"], "bonds_to_break": ["Ga3–H125"], "bonds_free_to_break_or_stay": ["Ga6–O126"]}, "outcome": "One saddle was found on the path. The path's largest rise is from the surface before the step to the products apart.", "values": [{"quantity": "barrier", "definition": "The energy of the saddle less that of the surface before the step.", "eV": {"r²SCAN+rVV10": 1.65, "HSE06-D3(BJ)": 1.71, "rev-vdW-DF2": 1.44, "RPBE": 1.5, "ωB97M-V": 1.86}, "agreement": "The slab's 4 methods with dispersion span 0.42 eV, or 25% of r²SCAN+rVV10's value.", "zero_point_term_to_add_eV": {"r²SCAN+rVV10": -0.05}}, {"quantity": "reverse barrier", "definition": "The energy of the saddle less that of the path's end.", "eV": {"r²SCAN+rVV10": 0.05, "HSE06-D3(BJ)": 0.09, "rev-vdW-DF2": 0.06, "RPBE": 0.08, "ωB97M-V": 0.15}, "agreement": "The slab's 4 methods with dispersion span 0.10 eV.", "zero_point_term_to_add_eV": {"r²SCAN+rVV10": -0.11}}, {"quantity": "largest rise", "definition": "Each method's own largest rise from one state to a later one, between the reactants and the products, among the states that it calculated. In r²SCAN+rVV10 it's from the surface before the step to the products apart.", "eV": {"r²SCAN+rVV10": 2.84, "HSE06-D3(BJ)": 2.87, "rev-vdW-DF2": 2.59, "RPBE": 2.16, "ωB97M-V": 3.07}, "agreement": "The slab's 4 methods with dispersion span 0.48 eV, or 17% of r²SCAN+rVV10's value.", "zero_point_term_to_add_eV": {"r²SCAN+rVV10": 0.0}}, {"quantity": "reaction energy", "definition": "The energy of the products apart less that of the surface before the step. It's negative where the step releases energy. The surface after is the lowest of 2 relaxed forms.", "eV": {"r²SCAN+rVV10": 2.84, "HSE06-D3(BJ)": 2.87, "rev-vdW-DF2": 2.59, "RPBE": 2.16, "ωB97M-V": 3.07}, "agreement": "The slab's 4 methods with dispersion agree on the sign, and span 0.48 eV, or 17% of r²SCAN+rVV10's value. RPBE, without dispersion, has the same sign as r²SCAN+rVV10.", "zero_point_term_to_add_eV": {"r²SCAN+rVV10": 0.0}}, {"quantity": "reaction energy before anything leaves", "definition": "The energy of the path's end less that of the surface before the step.", "eV": {"r²SCAN+rVV10": 1.6, "HSE06-D3(BJ)": 1.62, "rev-vdW-DF2": 1.38, "RPBE": 1.42, "ωB97M-V": 1.71}, "agreement": "The slab's 4 methods with dispersion agree on the sign, and span 0.33 eV, or 21% of r²SCAN+rVV10's value. RPBE, without dispersion, has the same sign as r²SCAN+rVV10.", "zero_point_term_to_add_eV": {"r²SCAN+rVV10": 0.06}}, {"quantity": "desorption energy of what leaves", "definition": "The energy of the products apart less that of the path's end. It includes the surface's relaxation afterwards, and no barrier to it was searched for.", "eV": {"r²SCAN+rVV10": 1.24, "HSE06-D3(BJ)": 1.25, "rev-vdW-DF2": 1.22, "RPBE": 0.75, "ωB97M-V": 1.36}, "agreement": "The slab's 4 methods with dispersion agree on the sign, and span 0.14 eV, or 11% of r²SCAN+rVV10's value. RPBE, without dispersion, has the same sign as r²SCAN+rVV10.", "zero_point_term_to_add_eV": {"r²SCAN+rVV10": -0.06}}], "rate_constants": {"about": "log₁₀ of rates in s⁻¹ over one saddle at one site, by harmonic transition-state theory. Each takes its method's energies, and r²SCAN+rVV10's quantum vibrations of the atoms that the zero-point terms cover, with those under 50 cm⁻¹ raised to that. The spread is that of the methods with dispersion. It isn't the whole error, since tunnelling, other paths, anharmonic motion and the other atoms' entropy are left out. None is given where a barrier is too low for the theory, or from a molecule that the method binds by under 3kT. They haven't been checked against measurements, and aren't rates of growth or etching.", "tables": [{"of": "From the surface before the step over the saddle. The products lie above this saddle, so the whole step can be far slower.", "rates": [{"celsius": 700, "log10_per_second": {"r²SCAN+rVV10": 4.4, "HSE06-D3(BJ)": 4.0, "rev-vdW-DF2": 5.4, "RPBE": 5.2, "ωB97M-V": 3.3}, "spread_in_decades": 2.1}, {"celsius": 900, "log10_per_second": {"r²SCAN+rVV10": 5.8, "HSE06-D3(BJ)": 5.5, "rev-vdW-DF2": 6.7, "RPBE": 6.5, "ωB97M-V": 4.9}, "spread_in_decades": 1.8}, {"celsius": 1100, "log10_per_second": {"r²SCAN+rVV10": 6.8, "HSE06-D3(BJ)": 6.6, "rev-vdW-DF2": 7.6, "RPBE": 7.4, "ωB97M-V": 6.1}, "spread_in_decades": 1.5}]}]}, "states": {"about": "All of these are r²SCAN+rVV10's, unless a key names another method. An atom's number is its place in the cell, and a bonded neighbour is any atom within about 1.3 times the sum of the covalent radii, which at a saddle can be a mere contact. Energies count from the surface before the step, with any arriving gas far away. An imaginary wavenumber is from DFT's curvature along a direction that the optimiser's model gave, so its size is a lower limit. Stiff vibrations are the harmonic ones above 1300 cm⁻¹, of the atoms around the reacting bonds alone. Atoms' moments are Hirshfeld's. A slab's gap and edges are those of the whole thin slab at its k-points, surface states and underside included, so they aren't the material's own. Those points omit Γ, so they can overstate even the slab's gap, and serve only to compare states. Where a molecule has no bound empty level, its LUMO is a state of its box. The dipole is the whole cell's, and is positive where its positive end is on top.", "in_order": [{"state": "the surface before the step", "is": "a minimum", "energy_eV": 0.0, "lengths_Å": {"O126–H125": 3.3, "Ga3–H125": 1.55, "Ga6–O126": 1.8}, "stiff_vibrations_per_cm": [1969, 3835], "bonded_neighbours_Å": {"Ga3": "H125 1.55, N17 1.96, N15 1.98, N13 1.98", "Ga6": "O126 1.80, N17 1.94, N20 1.96, N16 1.97", "H125": "Ga3 1.55", "O126": "H127 0.96, Ga6 1.80"}, "bader_charges_e": {"Ga3": 1.5, "Ga6": 1.75, "H125": -0.38, "O126": -1.24}, "gap_eV": {"r²SCAN+rVV10": 3.22, "HSE06-D3(BJ)": 4.12}, "band_edges_from_the_vacuum_eV": {"r²SCAN+rVV10": {"highest_filled": -7.22, "lowest_empty": -4.01}, "HSE06-D3(BJ)": {"highest_filled": -7.77, "lowest_empty": -3.64}}, "dipole_e_Å": 0.58}, {"state": "the path's start", "is": "a minimum", "energy_eV": 0.0, "lengths_Å": {"O126–H125": 3.32, "Ga3–H125": 1.55, "Ga6–O126": 1.8}}, {"state": "the saddle", "is": "a saddle", "energy_eV": 1.65, "lengths_Å": {"O126–H125": 1.2, "Ga3–H125": 1.92, "Ga6–O126": 1.94}, "angles_deg": {"Ga3–H125–O126": 142, "Ga6–O126–H125": 98}, "imaginary_wavenumber_per_cm": 840, "stiff_vibrations_per_cm": [1405, 3763], "bonded_neighbours_Å": {"Ga3": "H125 1.92, N15 2.07, N13 2.08, N17 2.10", "Ga6": "N17 1.90, N16 1.93, N20 1.94, O126 1.94", "H125": "O126 1.20, Ga3 1.92", "O126": "H127 0.97, H125 1.20, Ga6 1.94"}, "bader_charges_e": {"Ga3": 0.85, "Ga6": 1.73, "H125": 0.31, "O126": -1.18}, "gap_eV": {"r²SCAN+rVV10": 1.56, "HSE06-D3(BJ)": 2.17}, "dipole_e_Å": 0.84}, {"state": "the path's end", "is": "a minimum", "energy_eV": 1.6, "lengths_Å": {"O126–H125": 1.04, "Ga3–H125": 2.24, "Ga6–O126": 2.01}, "stiff_vibrations_per_cm": [1538, 2441, 3758], "bonded_neighbours_Å": {"Ga3": "N15 2.11, N13 2.11, N17 2.13", "Ga6": "N17 1.88, N16 1.92, N20 1.92, O126 2.01", "H125": "O126 1.04", "O126": "H127 0.97, H125 1.04, Ga6 2.01"}, "bader_charges_e": {"Ga3": 0.69, "Ga6": 1.72, "H125": 0.53, "O126": -1.21}, "gap_eV": {"r²SCAN+rVV10": 1.38, "HSE06-D3(BJ)": 1.94}, "dipole_e_Å": 0.91}, {"state": "the surface after the step", "is": "a minimum", "bonded_neighbours_Å": {"Ga3": "N17 1.97, N13 1.99, N15 2.01", "Ga6": "N17 1.97, N16 1.99, N20 2.01"}, "bader_charges_e": {"Ga3": 1.12, "Ga6": 1.12}, "moments_muB": {"cell": 0.0, "Ga3": -0.51, "Ga6": 0.51}, "gap_eV": {"r²SCAN+rVV10": 1.36, "HSE06-D3(BJ)": 1.85}, "band_edges_from_the_vacuum_eV": {"r²SCAN+rVV10": {"highest_filled": -5.29, "lowest_empty": -3.93}, "HSE06-D3(BJ)": {"highest_filled": -5.46, "lowest_empty": -3.61}}, "dipole_e_Å": 0.69}, {"state": "the leaving gas", "is": "a molecule of H₂O", "lengths_Å": {"O126–H125": 0.96}, "stiff_vibrations_per_cm": [1642, 3811, 3913], "bonded_neighbours_Å": {"H125": "O126 0.96", "O126": "H127 0.96, H125 0.96"}, "bader_charges_e": {"H125": 0.57, "O126": -1.14}, "homo_lumo_gap_eV": {"r²SCAN+rVV10": 7.22, "HSE06-D3(BJ)": 7.97}}]}, "structures": {"about": "Positions in Å of the reacting groups and the atoms that hold them, with the vacuum along +z. The slab is periodic in its plane, so two bonded atoms may be printed a cell apart. The minima and saddles are r²SCAN+rVV10's.", "the path's start": "Ga3 0.93 1.61 16.51; Ga6 3.64 3.20 16.44; N13 1.81 0.00 15.76; N15 -0.91 1.57 15.77; N16 4.60 1.61 15.78; N17 1.82 3.18 15.75; N20 4.61 4.75 15.75; H125 0.95 1.60 18.06; O126 3.71 3.44 18.22; H127 2.95 3.10 18.70", "the saddle": "Ga3 0.96 1.61 16.75; Ga6 3.61 3.16 16.32; N13 1.80 -0.02 15.76; N15 -0.88 1.56 15.81; N16 4.60 1.60 15.76; N17 1.81 3.21 15.70; N20 4.60 4.74 15.81; H125 2.21 2.21 18.07; O126 3.27 2.76 18.20; H127 3.13 3.50 18.81", "the path's end": "Ga3 0.96 1.60 16.81; Ga6 3.62 3.17 16.27; N13 1.80 -0.02 15.76; N15 -0.89 1.56 15.80; N16 4.60 1.60 15.77; N17 1.82 3.21 15.72; N20 4.60 4.75 15.80; H125 2.47 2.42 18.25; O126 3.37 2.91 18.25; H127 3.28 3.69 18.82"}, "run_times": ["relaxations with the learned potential PET-MAD and D3(BJ) (127 atoms): 45 s on 8 vCPUs (AMD EPYC).", "search for the step's paths with the learned potential PET-MAD and D3(BJ) (127 atoms): 417 s on 16 vCPUs (AMD EPYC).", "r²SCAN+rVV10 relaxation in our DFT code, with the learned potential PET-MAD choosing the steps, 4 runs (124 to 127 atoms): 168 to 343 s each on 16 vCPUs (AMD EPYC, Intel Xeon).", "r²SCAN+rVV10 single point in our DFT code, with a search for lower electronic states, 8 runs (124 to 127 atoms): 175 to 791 s each on 16 vCPUs (AMD EPYC, Intel Xeon).", "r²SCAN+rVV10 search for saddles and their ends in our DFT code, with the learned potential PET-MAD choosing the steps (127 atoms): 2,064 s on 16 vCPUs (Intel Xeon).", "r²SCAN+rVV10 relaxation of a molecule in our DFT code, with the learned potential PET-MAD choosing the steps (3 atoms): 21 s on 8 vCPUs (AMD EPYC 9755).", "r²SCAN+rVV10 single point of a molecule in our DFT code, with a search for lower electronic states (3 atoms): 22 s on 8 vCPUs (AMD EPYC 9755).", "rev-vdW-DF2 single point of a molecule in our DFT code, with a search for lower electronic states (3 atoms): 25 s on 8 vCPUs (AMD EPYC 9755).", "RPBE single point of a molecule in our DFT code, with a search for lower electronic states (3 atoms): 9 s on 8 vCPUs (AMD EPYC 9755).", "HSE06-D3(BJ) single point of a molecule in our DFT code, with a search for lower electronic states (3 atoms): 25 s on 8 vCPUs (AMD EPYC 9755).", "ωB97M-V single point of a molecule in our DFT code, with a search for lower electronic states (3 atoms): 78 s on 8 vCPUs (AMD EPYC 9755).", "rev-vdW-DF2 single point in our DFT code, with a search for lower electronic states (127 atoms): 100 s on 16 vCPUs (AMD EPYC).", "RPBE single point in our DFT code, with a search for lower electronic states (127 atoms): 206 s on 16 vCPUs (AMD EPYC 9755).", "HSE06-D3(BJ) single point in our DFT code, with a search for lower electronic states (127 atoms): 1,206 s on 16 vCPUs (Intel Xeon).", "ωB97M-V single point in our DFT code, with a search for lower electronic states (127 atoms): 4,682 s on 16 vCPUs (Intel Xeon).", "rev-vdW-DF2 single points on 3 structures in our DFT code, with a search for lower electronic states (127 atoms): 630 s on 16 vCPUs (AMD EPYC).", "RPBE single points on 3 structures in our DFT code, with a search for lower electronic states (127 atoms): 485 s on 16 vCPUs (Intel Xeon 6975P-C).", "HSE06-D3(BJ) single points on 3 structures in our DFT code, with a search for lower electronic states (127 atoms): 2,428 s on 32 vCPUs (AMD EPYC 9755).", "ωB97M-V single points on 3 structures in our DFT code, with a search for lower electronic states (127 atoms): 10,161 s on 32 vCPUs (AMD EPYC 9755).", "r²SCAN+rVV10 force constants by finite differences in our DFT code, 4 runs (124 to 127 atoms): 1,380 to 2,077 s each on 16 vCPUs (AMD EPYC, Intel Xeon).", "r²SCAN+rVV10 force constants by finite differences in our DFT code (3 atoms): 70 s on 8 vCPUs (AMD EPYC 9755)."]}